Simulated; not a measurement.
{"formula": "YPtSb", "space_group": "F-43m", "property": "relaxed structure and ground state", "method": {"name": "r²SCAN+D3", "program": "dft", "in_general": "The crystal is relaxed with density functional theory in a plane-wave PAW code, using r²SCAN+D3, with spin. That is r²SCAN, a meta-GGA functional, with the D3(BJ) correction for dispersion forces. DFT starts from a learned potential's guess (PET-MAD or PET-OMat) where that lies near the starting structure, and from the starting structure too where the guess goes far. A few collinear magnetic orders are tried wherever a moment survives, and the relaxation keeps the starting symmetry unless such an order lowers it. All this is at 0 K, for perfectly ordered crystals, without zero-point energy, spin–orbit coupling or a Hubbard U. D3 adds an attraction between pairs of atoms, whose strength goes by their elements and their numbers of neighbours. It is used with Becke–Johnson damping and without its three-body term. D4 has one, but its pair terms differ too, since they depend on charges and have other fitted numbers. In the binding between layers, chains or molecules, that difference outweighed the triples in about half of 38 crystals that we compared. For some elements the pairs' strength can change abruptly with the number of neighbours, which put steps of up to 75 meV per atom in the energies of their measured crystals as we scaled the cells. Such steps turned up with Cr, Mn, Fe, Co, Ni, Ge, Mo, Tc, Ru, Pd, In, Sn, W, Re, Tl and Pb, though seldom with some of them."}, "structure": {"cell": {"a": 6.551}, "sites": [["Y", "4a", 0, 0, 0], ["Pt", "4c", 0.25, 0.25, 0.25], ["Sb", "4b", 0.5, 0.5, 0.5]], "relaxed_in": "r²SCAN+D3", "starting_structure": "a measured one from the Crystallography Open Database", "before_relaxation": {"space_group": "F-43m", "cell": {"a": 6.516}, "sites": [["Y", "4a", 0, 0, 0], ["Pt", "4c", 0.25, 0.25, 0.25], ["Sb", "4b", 0.5, 0.5, 0.5]]}}, "values": {"volume_Å3_per_atom": 23.42, "density_g_per_cm3": 9.59, "formation_energy_eV_per_atom": -1.359, "band_gap_eV": 0.58, "least_direct_gap_eV": 0.58, "magnetic_order": "none"}, "measured": ["Measured at an unlisted temperature: a = 6.516 Å (Proc. Rare Earth Res. Conf., 11th 2, 642, 1974; COD 1537831). The relaxed volume is 1.6% larger."], "notes_on_the_results": {"notes": ["Relaxed YPtSb: space group F-43m, 3 atoms in the primitive cell, 23.42 Å³ per atom, 9.59 g/cm³", "Neighbours: Y has 4 Pt at 2.84 Å and 6 Sb at 3.28 Å. Pt has 4 Y at 2.84 Å and 4 Sb at 2.84 Å. Sb has 4 Pt at 2.84 Å and 6 Y at 3.28 Å.", "Formation energy: −1.359 eV per atom, from hcp Y (space group P6_3/mmc, ferromagnetic in r²SCAN+D3, unlike the real metal; the moments lower it by about 40 meV per atom), fcc Pt (space group Fm-3m) and rhombohedral Sb (space group R-3m).", "Magnetism: no moments survive from a start with parallel spins.", "Band gap (r²SCAN+D3): 0.58 eV, direct, at Γ."]}, "run_times": {"this_calculation": ["r²SCAN+D3 single point, 2 runs (3 atoms): 5 s (5×5×5 k-mesh, spin-polarised) and 7 s (8×8×8 k-mesh) on 4 vCPUs (Intel Xeon).", "r²SCAN+D3 relaxation (3 atoms, 7×7×7 k-mesh, 4 steps): 4 s on 4 vCPUs (Intel Xeon).", "r²SCAN+D3 single point with band energies, 2 runs (3 atoms, 7×7×7 k-mesh): 6 s (bands at 72 k-points) and 8 s (bands at 2 k-points) on 4 vCPUs (Intel Xeon).", "s-dftd3, D3 dispersion energies at several volumes (3 atoms): 1 s on 4 vCPUs (AMD EPYC).", "Together these used 2.1 vCPU-minutes."]}}